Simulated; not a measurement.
{"formula": "Mg30CoAlO32", "space_group": "P4/mmm", "property": "magnetic ground state among collinear orders", "method": {"name": "r²SCAN+U (U = 2.3 eV on Co)", "program": "dft", "known_error": "On oxides and halides with a U in our tests, it told rightly whether a magnet has a net moment or is an antiferromagnet in 158 of 184, missed measured ordered moments by 0.3 μB on average, and gave an order to 10 of 11 that really have none. Its competing phases and elements may have used any of our builds. Put on one zero, their energies agreed within 0.13 meV per atom in nine of ten, but about one magnetic run in fifty ended in another state."}, "notes": ["The moments are spins alone, and a site's is that within a sphere whose radius is about 0.4 of its atom's shortest bond.", "In our tests on oxides, the gap in r²SCAN with a U missed measured ones by 0.5 eV on average, and was about as often too wide as too narrow."], "caution": "Some of these results are doubtful; see the notes after them.", "structure": {"cell": {"a": 8.399, "c": 8.409}, "sites": [["Mg", "1a", 0, 0, 0], ["Mg", "1b", 0, 0, 0.5], ["Mg", "2e", 0, 0.5, 0.5], ["Mg", "2f", 0, 0.5, 0], ["Mg", "4j", 0.2521, 0.2521, 0], ["Mg", "4k", 0.2499, 0.2499, 0.5], ["Mg", "8s", 0.2503, 0, 0.2488], ["Mg", "8t", 0.2518, 0.5, 0.2463], ["Co", "1c", 0.5, 0.5, 0], ["Al", "1d", 0.5, 0.5, 0.5], ["O", "2g", 0, 0, 0.2515], ["O", "2h", 0.5, 0.5, 0.2773], ["O", "4i", 0, 0.5, 0.2542], ["O", "4l", 0.2489, 0, 0], ["O", "4m", 0.2516, 0, 0.5], ["O", "4n", 0.2399, 0.5, 0], ["O", "4o", 0.2621, 0.5, 0.5], ["O", "8r", 0.2506, 0.2506, 0.2506]], "relaxed_in": "r²SCAN+U (U = 2.3 eV on Co)", "starting_structure": "a calculated one from the Materials Project"}, "values": {"magnetic_order": "ferromagnetic", "kind_of_order_is_decided_in_this_method": false, "net_moment_μB_per_formula_unit": 2.0, "magnetisation_T": 0.039, "site_moments_μB": {"Co": 1.83}}, "ground_state": {"method": "r²SCAN+U", "program": "dft", "energy_above_hull_meV_per_atom": 27}, "notes_on_the_results": {"notes": ["The lowest calculated mixture of competing phases rests on the fitted energy of Co, with which that metal's compounds are usually off by 0.1 eV for each of its atoms, and seldom by over 0.3. Alloys and other metal-rich compounds of Co are left out in r²SCAN+U, and one of them might lower the mixture.", "The magnetic order is undecided, since the lowest states are too close to rank with confidence. One of them has opposed spins and no net moment, and the values are for another. The spins lie 8.4 Å or more apart and hardly couple, so they would be paramagnetic at all but the lowest temperatures.", "This is the lowest state found from seven collinear starts. With the full k-points, and relaxed only where that promised a gain, the best other state, in which the share of Co–Co pairs that are opposed is all at 8.40 Å, lies within 0.1 meV per Co of it."]}}